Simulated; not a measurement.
{"material": "amorphous SiO₂/largely crystalline HfO₂ with an oxide layer of 50% Ge and 50% Ho", "family": "dipole layers between amorphous silica and largely crystalline hafnia", "design": {"dopant": "Ho", "codopant": "Ge", "share": 50}, "added_cations_1e14_per_cm2": {"Ge": 3.63, "Ho": 3.63}, "method": "Learned potentials made this structure. NEP89 quenched the two films, and PET-MAD relaxed them, and then, with every mass set to 25 u, melted the middle of the stack at 5000 K, held it at 3200 K for 4.5 ps, cooled it to 1400 K in 9 ps and then to 100 K, and relaxed it. r²SCAN in our DFT code at 500 eV (PAW, Γ point, dipole correction) then relaxed it for up to 12 steps, towards 0.12 eV/Å. Atoms tagged 0 stayed where the potentials put them, and those tagged 2 moved as one body. The undoped stacks' and crystalline oxides' values were calculated beforehand in our DFT code, with the same PAW files. A threshold shift is the vacuum step of a blank, which is the same stack with a layer of HfO₂, less this stack's. The learned potential is poor for open 4f shells, so it melted Y in place of Ho, and only the DFT relaxation tells the two apart. There Ho is trivalent, with its 4f electrons held in the core, so their levels are left out of the gap.", "check_against_measurements": "This method missed its check: for six elements, differences between mean shifts were 0.32 V off, where 0.25 was allowed and predicting no change gives 0.44. That supports a large change's direction, and not its size. The other quantities are unchecked. No measured shift was compared for Ge. No measured shift was compared for Ho.", "limits": "There is no silicon channel, gate metal or fixed charge, and the layer was put at the interface by hand. The potentials have no explicit long-range electrostatics. PET-MAD's energies favour large dipoles more than r²SCAN's do, so it probably exaggerates differences between layers. The slab's free faces can set its gap. The melt's height is fixed by an assumed volume for each oxide, which the added thickness mostly repeats.", "note": "This is one small glass. Its step scatters from glass to glass by 0.6 to 1.2 V, depending on the layer, so only the mean of many is a prediction. A state's shares are as our DFT code divides it among the atoms, and another division would give other shares.", "caution": "Some of these results are doubtful; see the notes after them.", "zero_of_the_shifts": "The blank only adds HfO₂ to HfO₂, which should shift nothing, yet its vacuum step lies 0.26 ± 0.05 V from that of the stack with no layer, for an unknown cause. So the zero of these shifts is unsure by about that much, and those from the blank were mostly more negative than the measured ones. This layer's mean shift is negative from the blank and positive from the stack with no layer, so the calculation doesn't show which way it moves a threshold.", "threshold_shift_of_all_cells_V": {"mean": -0.225, "standard_error": 0.069, "cells": 126, "mean_from_the_stack_with_no_layer": 0.033}, "r2SCAN": {"vacuum_step_hafnia_less_silica_eV": -1.59, "slab_gap_eV": 3.813, "highest_filled_state_shares": {"O": 0.94, "Si": 0.0, "Hf": 0.03, "Ge": 0.0, "Ho": 0.03}, "lowest_empty_state_shares": {"O": 0.53, "Si": 0.01, "Hf": 0.28, "Ge": 0.15, "Ho": 0.04}, "threshold_shift_V": -0.055, "largest_force_left_eV_per_angstrom": 0.186, "dopants": {"Ge": {"effective_coordination_number": 4.52, "oxygen_bond_angstrom": 1.81, "share_of_its_oxygens_on_Si": 0.12, "share_of_its_oxygens_on_Hf": 0.69}, "Ho": {"effective_coordination_number": 4.76, "oxygen_bond_angstrom": 2.242, "share_of_its_oxygens_on_Si": 0.42, "share_of_its_oxygens_on_Hf": 0.58}}, "Si_O_Si_bridges": 43, "oxygens_on_one_Si": 10, "O_O_bonds": 0}, "structure_from_the_learned_potentials": {"cell_angstrom": [10.5, 10.5, 29.0], "elements": "O O O O O O Si Si Si O O O Si O Si Si Si Si O O O O O Si O O O Si O O Si O O O Si O O O Si O O Si O O O O O Si Si O Si O O O O O Si O O Si O Si O Si Si Si O O Si O O O O Hf Hf O Hf Hf O O Hf O O O Hf O O O O O O O Hf O Hf O O O O O Hf Hf O O O Hf Hf Hf O Hf O Hf O O O Hf O Hf O O O O O Hf O O O O O Hf O O Hf O Hf O O O Hf O O Hf Hf O O O Ge O O Ho O O Ho O Ge O O O Ho O Ge O Ge O Ho O", "tags": "1100110000001101000110000111010110110110110000010000101110000101010101111222211212222121212221212122212221121111211212122121111222121111111122121111111111111111111111", "positions_angstrom": [[9.622, 6.93, 12.217], [1.542, 6.732, 11.347], [2.245, 6.961, 5.879], [9.739, 0.756, 5.093], [1.438, 1.071, 10.959], [5.782, 10.176, 10.605], [4.377, 3.445, 6.661], [8.325, 4.834, 6.441], [2.793, 5.748, 6.808], [3.972, 4.904, 6.028], [1.731, 2.239, 8.731], [9.006, 8.667, 5.42], [6.555, 0.672, 14.712], [5.486, 9.88, 14.629], [6.05, 4.673, 8.669], [8.674, 1.105, 12.572], [5.438, 9.182, 6.497], [8.047, 7.608, 6.218], [8.058, 1.578, 6.864], [3.711, 5.221, 10.518], [3.679, 7.834, 10.442], [2.16, 9.079, 7.63], [0.265, 2.458, 6.669], [9.608, 6.411, 8.452], [4.755, 3.789, 8.221], [6.965, 3.97, 9.831], [3.575, 7.854, 13.004], [0.573, 10.222, 11.106], [3.973, 8.956, 5.822], [7.808, 4.984, 12.215], [6.451, 1.424, 6.741], [8.008, 2.404, 11.792], [1.624, 9.252, 11.935], [10.213, 9.863, 7.3], [8.178, 6.456, 12.818], [9.797, 5.853, 9.958], [1.187, 9.284, 5.222], [5.631, 6.166, 9.21], [3.989, 4.03, 11.57], [9.506, 5.06, 7.554], [7.004, 7.501, 12.612], [0.113, 5.977, 11.36], [5.422, 9.258, 8.14], [1.712, 4.614, 7.279], [3.032, 2.526, 6.547], [6.487, 8.022, 6.091], [5.645, 2.652, 6.029], [4.067, 6.486, 9.564], [9.346, 2.083, 6.003], [3.34, 6.514, 8.12], [2.411, 8.58, 6.094], [6.914, 4.845, 7.288], [7.321, 0.357, 13.221], [8.411, 7.38, 7.826], [0.41, 9.458, 9.718], [9.754, 1.352, 13.734], [2.594, 1.645, 9.964], [0.404, 7.352, 8.223], [8.251, 6.157, 5.504], [1.647, 2.975, 7.302], [6.047, 0.08, 5.938], [2.578, 7.925, 11.716], [5.942, 1.275, 8.274], [7.103, 3.734, 11.449], [10.173, 9.781, 5.679], [5.222, 0.062, 9.155], [8.738, 3.546, 5.519], [3.657, 0.563, 9.397], [0.667, 8.96, 8.244], [3.342, 2.714, 10.92], [9.555, 0.079, 11.605], [5.674, 1.999, 14.811], [1.96, 3.885, 20.35], [1.977, 4.491, 22.375], [8.974, 4.484, 22.381], [0.225, 0.349, 22.083], [0.23, 7.074, 23.476], [7.276, 7.804, 19.731], [5.442, 9.527, 20.239], [7.228, 5.6, 22.096], [1.641, 0.538, 18.057], [7.228, 0.35, 22.09], [5.479, 5.93, 23.907], [0.209, 3.071, 21.892], [3.726, 1.821, 23.476], [9.323, 6.974, 19.566], [1.975, 0.681, 23.893], [9.346, 6.238, 16.937], [5.474, 3.119, 23.861], [0.224, 1.317, 16.557], [1.985, 8.374, 23.839], [3.744, 8.323, 21.888], [0.221, 1.822, 23.475], [5.128, 7.193, 19.105], [3.735, 7.076, 23.476], [0.354, 1.828, 19.127], [8.981, 8.371, 23.853], [6.382, 5.747, 16.036], [1.981, 5.934, 23.899], [1.969, 3.121, 23.842], [5.48, 9.736, 22.372], [0.145, 8.586, 19.741], [8.977, 0.676, 23.901], [3.73, 0.35, 22.081], [5.485, 8.372, 23.851], [8.122, 5.032, 15.834], [6.994, 3.414, 19.438], [5.48, 4.485, 22.384], [3.289, 9.566, 18.138], [6.316, 0.27, 18.8], [3.068, 2.075, 18.286], [5.17, 5.725, 17.579], [5.472, 0.676, 23.899], [1.908, 9.684, 20.26], [3.364, 5.041, 18.55], [7.224, 1.822, 23.483], [5.532, 1.914, 19.82], [8.976, 9.735, 22.374], [3.99, 4.706, 16.053], [8.983, 5.929, 23.905], [3.734, 3.072, 21.895], [1.737, 6.618, 16.691], [3.732, 5.598, 22.091], [0.86, 0.755, 14.759], [8.459, 3.918, 17.728], [0.4, 9.471, 18.016], [5.564, 3.674, 17.928], [8.968, 3.119, 23.859], [7.222, 3.069, 21.898], [1.978, 9.74, 22.368], [8.888, 9.378, 20.299], [0.226, 5.597, 22.09], [3.655, 8.429, 19.746], [1.638, 2.663, 14.17], [8.807, 1.96, 16.772], [8.511, 3.202, 15.288], [1.895, 7.184, 19.46], [9.126, 4.12, 20.163], [3.89, 3.265, 19.697], [5.457, 4.444, 20.333], [0.224, 8.322, 21.89], [7.232, 7.076, 23.483], [4.185, 9.578, 16.285], [7.234, 8.32, 21.893], [7.275, 5.776, 18.886], [8.673, 6.314, 14.383], [9.121, 5.475, 18.59], [5.538, 3.73, 11.948], [7.796, 1.628, 18.576], [5.675, 9.089, 12.436], [4.329, 7.588, 16.311], [3.219, 4.51, 12.945], [4.259, 2.572, 16.322], [0.415, 4.818, 18.588], [1.468, 4.185, 13.369], [0.626, 9.312, 14.78], [7.167, 9.012, 18.27], [0.412, 4.472, 11.967], [3.367, 6.259, 14.827], [2.686, 0.474, 15.971], [0.321, 3.33, 19.955], [1.242, 5.674, 14.303], [1.856, 5.882, 18.26], [7.712, 0.597, 15.856], [0.086, 7.321, 15.389], [5.28, 0.502, 17.159]]}, "structure_after_r2SCAN": {"cell_angstrom": [10.5, 10.5, 29.0], "elements": "O O O O O O Si Si Si O O O Si O Si Si Si Si O O O O O Si O O O Si O O Si O O O Si O O O Si O O Si O O O O O Si Si O Si O O O O O Si O O Si O Si O Si Si Si O O Si O O O O Hf Hf O Hf Hf O O Hf O O O Hf O O O O O O O Hf O Hf O O O O O Hf Hf O O O Hf Hf Hf O Hf O Hf O O O Hf O Hf O O O O O Hf O O O O O Hf O O Hf O Hf O O O Hf O O Hf Hf O O O Ge O O Ho O O Ho O Ge O O O Ho O Ge O Ge O Ho O", "tags": "1100110000001101000110000111010110110110110000010000101110000101010101111222211212222121212221212122212221121111211212122121111222121111111122121111111111111111111111", "positions_angstrom": [[9.594, 6.863, 12.281], [1.5, 6.736, 11.347], [2.245, 6.961, 5.879], [9.739, 0.756, 5.093], [1.388, 1.056, 10.936], [5.75, 10.213, 10.606], [4.377, 3.445, 6.661], [8.325, 4.834, 6.441], [2.793, 5.748, 6.808], [3.972, 4.904, 6.028], [1.731, 2.239, 8.731], [9.006, 8.667, 5.42], [6.433, 0.712, 14.678], [5.444, 9.856, 14.597], [6.05, 4.673, 8.669], [8.594, 1.094, 12.495], [5.438, 9.182, 6.497], [8.047, 7.608, 6.218], [8.058, 1.578, 6.864], [3.659, 5.221, 10.488], [3.635, 7.843, 10.395], [2.16, 9.079, 7.63], [0.265, 2.458, 6.669], [9.608, 6.411, 8.452], [4.755, 3.789, 8.221], [6.946, 3.915, 9.782], [3.54, 7.878, 12.942], [0.512, 10.216, 11.086], [3.973, 8.956, 5.822], [7.756, 4.945, 12.102], [6.451, 1.424, 6.741], [7.879, 2.348, 11.708], [1.578, 9.255, 11.912], [10.213, 9.863, 7.3], [8.036, 6.456, 12.622], [9.748, 5.898, 9.972], [1.187, 9.284, 5.222], [5.629, 6.154, 9.234], [3.911, 4.041, 11.555], [9.506, 5.06, 7.554], [6.938, 7.522, 12.22], [0.086, 5.951, 11.362], [5.422, 9.258, 8.14], [1.712, 4.614, 7.279], [3.032, 2.526, 6.547], [6.487, 8.022, 6.091], [5.645, 2.652, 6.029], [4.06, 6.482, 9.556], [9.346, 2.083, 6.003], [3.34, 6.514, 8.12], [2.411, 8.58, 6.094], [6.914, 4.845, 7.288], [7.276, 0.356, 13.226], [8.411, 7.38, 7.826], [0.378, 9.439, 9.71], [9.718, 1.483, 13.557], [2.566, 1.633, 9.967], [0.404, 7.352, 8.223], [8.251, 6.157, 5.504], [1.647, 2.975, 7.302], [6.047, 0.08, 5.938], [2.539, 7.943, 11.659], [5.942, 1.275, 8.274], [7.018, 3.69, 11.387], [10.173, 9.781, 5.679], [5.204, 0.069, 9.145], [8.738, 3.546, 5.519], [3.636, 0.564, 9.388], [0.667, 8.96, 8.244], [3.286, 2.701, 10.938], [9.475, 0.036, 11.552], [5.495, 2.013, 14.687], [1.317, 3.969, 20.056], [1.294, 4.676, 22.077], [8.291, 4.669, 22.084], [-0.458, 0.534, 21.786], [-0.453, 7.259, 23.179], [6.48, 7.878, 19.46], [4.801, 9.64, 19.964], [6.545, 5.784, 21.799], [1.111, 0.543, 18.061], [6.545, 0.535, 21.793], [4.796, 6.115, 23.61], [-0.474, 3.256, 21.595], [3.043, 2.006, 23.178], [8.576, 7.132, 19.319], [1.292, 0.866, 23.596], [8.776, 6.323, 16.685], [4.79, 3.304, 23.563], [0.04, 1.283, 16.375], [1.302, 8.559, 23.542], [3.061, 8.508, 21.59], [-0.462, 2.007, 23.178], [4.458, 7.254, 18.951], [3.052, 7.261, 23.178], [-0.413, 2.083, 18.728], [8.298, 8.556, 23.556], [5.884, 5.565, 15.779], [1.298, 6.119, 23.602], [1.285, 3.306, 23.545], [4.797, 9.921, 22.074], [-0.615, 8.708, 19.465], [8.294, 0.861, 23.603], [3.046, 0.535, 21.784], [4.802, 8.557, 23.553], [7.683, 4.985, 15.584], [6.372, 3.508, 19.212], [4.796, 4.67, 22.086], [2.71, 9.638, 17.821], [5.879, 0.402, 18.653], [2.476, 2.098, 17.992], [4.637, 5.748, 17.319], [4.788, 0.861, 23.601], [1.219, 9.943, 19.931], [2.764, 5.152, 18.304], [6.541, 2.007, 23.186], [4.936, 1.989, 19.61], [8.293, 9.92, 22.076], [3.471, 4.719, 15.845], [8.3, 6.114, 23.607], [3.051, 3.256, 21.597], [1.228, 6.755, 16.492], [3.049, 5.783, 21.794], [0.71, 0.683, 14.621], [7.858, 4.026, 17.538], [-0.278, 9.598, 17.794], [4.918, 3.684, 17.723], [8.284, 3.304, 23.561], [6.539, 3.254, 21.6], [1.295, 9.925, 22.07], [8.177, 9.621, 19.98], [-0.457, 5.782, 21.793], [3.028, 8.526, 19.458], [1.64, 2.663, 14.188], [8.64, 2.049, 16.814], [8.464, 3.217, 15.258], [1.249, 7.335, 19.245], [8.457, 4.335, 19.915], [3.28, 3.347, 19.373], [4.797, 4.569, 20.052], [-0.459, 8.506, 21.593], [6.549, 7.261, 23.185], [3.967, 9.608, 16.101], [6.551, 8.505, 21.595], [6.583, 5.903, 18.568], [8.235, 6.371, 14.233], [8.444, 5.632, 18.326], [5.467, 3.75, 11.913], [7.312, 1.777, 18.485], [5.633, 9.115, 12.397], [3.959, 7.565, 16.186], [3.103, 4.54, 12.9], [3.792, 2.552, 15.95], [-0.224, 5.016, 18.38], [1.358, 4.128, 13.322], [0.264, 9.282, 14.62], [6.393, 9.03, 17.954], [0.387, 4.412, 11.856], [3.006, 6.331, 14.656], [2.662, 0.391, 15.335], [-0.352, 3.541, 19.666], [0.964, 5.635, 14.164], [1.268, 6.011, 18.046], [7.522, 0.689, 15.886], [-0.344, 7.295, 15.094], [4.828, 0.65, 17.034]]}, "notes_on_the_results": {"known_limit": "Where our DFT code holds a lanthanide's 4f shell in the core, it uses pslibrary's PAW files with an added f projector. That projector was set by agreement with VASP, so a repeat in VASP isn't wholly independent. "}, "run_times": ["melt and quench of 2 cells with the learned potential PET-MAD, 64 runs (166 atoms): 2,345 to 5,804 s each on 4 vCPUs (AMD EPYC, Intel Xeon).", "r²SCAN relaxation in our DFT code, 127 runs (166 atoms): 104 to 1,293 s each on 16 vCPUs (AMD EPYC, Intel Xeon).", "HSE06 single point in our DFT code, 4 runs (166 atoms): 643 to 992 s each on 16 vCPUs (AMD EPYC)."]}